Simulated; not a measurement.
{"formula": "RbAuI2Br", "space_group": "C2/m", "property": "spin–orbit splittings at the band edges", "method": {"name": "r²SCAN with spin–orbit coupling", "program": "dft", "known_error": "In our tests on 11 semiconductors with no atom heavier than tellurium, r²SCAN's split-off energies were typically 5% under the measured ones (in Carrier and Wei, arXiv:cond-mat/0403409), while its gaps are usually too narrow, and its spin splittings have had only one test against measurement (Sakano et al., arXiv:1205.3005)."}, "notes": ["The bands, and so the gap, were made self-consistent with spin–orbit coupling, with no atom moved.", "The crystal has an inversion, which with time reversal keeps every level twofold, so no band's spins are split.", "Coordinates of k are in the reciprocal axes of the conventional cell."], "caution": "The crystal's structure or ground state is in some doubt; see the notes after the results.", "values": {"r²SCAN_gap_without_the_coupling_eV": 0.42, "r²SCAN_gap_with_the_coupling_eV": 0.35, "valence_top_at": "near k = (0.54, 0, −0.44)", "conduction_bottom_at": "near k = (0.01, 0.49, 0)", "valence_spin_splitting_meV": 0, "valence_spin_splitting_coefficient_α_eV_Å": 0, "conduction_spin_splitting_meV": 0, "conduction_spin_splitting_coefficient_α_eV_Å": 0}, "structure": {"cell": {"a": 13.279, "b": 7.899, "c": 8.397, "beta": 123.02}, "sites": [["Rb", "4i", 0.2438, 0, 0.7671], ["Au", "2a", 0, 0, 0], ["Au", "2d", 0, 0.5, 0.5], ["I", "8j", 0.0303, 0.2618, 0.3023], ["Br", "4i", 0.2188, 0, 0.158]], "relaxed_in": "r²SCAN+rVV10", "starting_structure": "a calculated one, made by putting other elements into a structure from the Materials Project or the Crystallography Open Database and relaxing it with the learned potential PET-OMat"}, "ground_state": {"method": "r²SCAN+rVV10", "program": "dft", "energy_above_hull_meV_per_atom": 0, "magnetic_order": "none"}, "notes_on_the_results": {"notes": ["Without the coupling, neither edge is a threefold level that lies clear of the other bands, so no split-off energy is given.", "The remaining notes are on the crystal's structure and ground state.", "In r²SCAN+rVV10, a gap as narrow as this crystal's is often half the real one, or less."]}, "run_times": {"this_property": ["r²SCAN single point, 2 runs (10 atoms): 15 s (3×3×3 k-mesh) and 35 s (5×5×5 k-mesh) on 4 vCPUs (Intel Xeon).", "r²SCAN single point with band energies, 2 runs (10 atoms, 4×4×4 k-mesh): 23 s (bands at 118 k-points) and 23 s (bands at 65 k-points) on 16 vCPUs (Intel Xeon).", "r²SCAN single point with band energies (10 atoms, 4×4×4 k-mesh, bands at 17 k-points): 28 s on 4 vCPUs (Intel Xeon).", "r²SCAN+SOC single point with band energies (10 atoms, 48 k-points, with a search for the band edges over many further k-points): 62 s on 16 vCPUs (Intel Xeon).", "Together these used 34 vCPU-minutes."]}}